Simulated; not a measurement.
{"formula": "Y3Al4Ge2", "space_group": "C2/m", "property": "plasma frequency and Fermi velocity", "method": {"name": "r²SCAN", "program": "The DFT code and BoltzTraP2 26.3.1", "known_error": "In our tests on 28 metals, its plasma frequencies missed the measured ones by 13% in the median and were mostly too high, most of all in the magnets Fe and FeSn, at 1.7 and 2.6 times the measured."}, "notes": ["BoltzTraP2 interpolated the bands from 853 irreducible k-points. The sums over the Fermi surface are at 300 K, without spin–orbit coupling. The plasma frequency is Drude's, unscreened. All electrons are taken to have one mean free path λ, which isn't calculated. Correlations that make electrons heavier are left out."], "caution": "The crystal's structure or ground state is in some doubt; see the notes after the results.", "structure": {"cell": {"a": 10.986, "b": 4.239, "c": 8.431, "beta": 103.43}, "sites": [["Y", "2a", 0, 0, 0], ["Y", "4i", 0.3321, 0, 0.3357], ["Al", "4i", 0.0472, 0, 0.3812], ["Al", "4i", 0.2713, 0, 0.9376], ["Ge", "4i", 0.3861, 0, 0.7197]], "relaxed_in": "r²SCAN", "starting_structure": "a calculated one from the Alexandria database"}, "values": {"plasma_frequency_eV": 3.59, "rms_fermi_velocity_1e5_m_per_s": 6.07, "resistivity_times_mean_free_path_1e-16_ohm_m2": 24.6, "lowest_plasma_frequency_eV": 3.08, "highest_plasma_frequency_eV": 3.98, "resistivity_times_mean_free_path_along_best_axis_1e-16_ohm_m2": 21.4, "resistivity_times_mean_free_path_along_worst_axis_1e-16_ohm_m2": 31.4}, "ground_state": {"method": "r²SCAN", "program": "dft", "energy_above_hull_meV_per_atom": 59, "magnetic_order": "none"}, "notes_on_the_results": {"notes": ["The plasma frequency is 3.98 eV at 15° from [10−1], 3.65 along b and 3.08 along [101], with a root mean square of 3.59. On their own k-mesh, these sums have 0.28 states per eV and atom at the Fermi level.", "The resistivity times λ is 21.4 × 10⁻¹⁶ Ω m² at 17° from [10−1], 23.2 along b and 31.4 along [101], with a harmonic mean of 24.6.", "The remaining notes are on the crystal's structure and ground state.", "Another structure of this formula, one from Alexandria in space group P-62m, lies 21 meV per atom below the crystal."]}, "run_times": {"this_property": ["r²SCAN single point with band energies, 5 runs (9 atoms, 240 k-points): from 8 s (bands at 353 k-points) to 19 s (bands at 320 k-points) on 16 vCPUs (AMD EPYC), summing to 59 s.", "BoltzTraP2, band interpolation and Boltzmann transport, 3 runs (9 atoms, 4 bands): from 6 s (128 irreducible k-points) to 7 s (853 irreducible k-points) on 4 vCPUs (AMD EPYC), summing to 19 s.", "Together these used 17 vCPU-minutes."]}}